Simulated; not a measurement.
{"formula": "TlLaHgTe3", "space_group": "Cmcm", "property": "Bader charges", "method": {"name": "r²SCAN+rVV10, with Bader's analysis of the density", "program": "our DFT code", "known_error": "In our tests on over 100 crystals, our DFT code's and VASP's mean charges of an element differed by 0.01 e in the median, and by about 0.3 e at most, in perchlorates, where our DFT code's match a calculation with all the electrons."}, "notes": ["Sites are numbered by element in the order of the structure's list, and are given only where an element's atoms differ by 0.05 e or more.", "A Bader charge is not an oxidation state: in a salt it's usually smaller, and in an alloy it also counts how the atoms share the space.", "Our own script averages the atoms' charges, and gives any maximum of the density on a bond between two like atoms of a non-metal or metalloid to those atoms.", "The values leave out spin–orbit coupling.", "The remaining notes are on the crystal's structure and ground state.", "The gap in r²SCAN+rVV10 is typically 20 to 30% too narrow, by our tests.", "With spin–orbit coupling a gap in r²SCAN+rVV10 is usually too narrow, so it needn't be nearer the real one than the gap without."], "values": {"mean_charges_e": {"Tl": 0.53, "La": 1.73, "Hg": -0.03, "Te": -0.74}, "charges_of_unlike_sites_e": {"Te1": -0.68, "Te2": -0.77}, "mean_basin_volumes_Å3": {"Tl": 31.6, "La": 23.2, "Hg": 26.4, "Te": 41.6}}, "structure": {"cell": {"a": 4.558, "b": 15.131, "c": 11.937}, "sites": [["Tl", "4c", 0, 0.2411, 0.25], ["La", "4a", 0, 0, 0], ["Hg", "4c", 0, 0.5348, 0.25], ["Te", "4c", 0, 0.915, 0.25], ["Te", "8f", 0, 0.356, 0.5591]], "relaxed_in": "r²SCAN+rVV10", "starting_structure": "a calculated one from the Open Quantum Materials Database"}, "ground_state": {"method": "r²SCAN+rVV10", "program": "our DFT code", "energy_above_hull_meV_per_atom": 5, "magnetic_order": "none"}, "run_times": {"this_property": ["Our DFT code, r²SCAN+rVV10 single point with Bader charges (12 atoms, 96 k-points): 78 s on 4 vCPUs (Intel Xeon)."]}}